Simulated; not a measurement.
{"formula": "DyPtSb", "space_group": "F-43m", "property": "point defect", "of": {"defect": "interstitial H"}, "method": {"name": "HSE06 supercell at one k-point, with the atoms held where r²SCAN left them after a search in PBEsol, and corrected for its size", "program": "VASP 6.6.1, with our DFT code for the band gap and the permittivities, our DFT code for the step to the valence-band top, and pydefect 0.10.1 for the correction", "known_error": "Hydrogen's levels were 0.09 eV from measured ones on average in eight semiconductors. Any check of this hybrid's levels against measurement, here or in the notes, used r²SCAN's step from the supercell's highest filled level to the valence-band top. None was repeated with the hybrid's own step, which is used here. That step is calculated in our DFT code, and is taken to be the same in VASP."}, "notes": ["Charges from +1 to −1 were calculated, in a supercell of 48 atoms whose images lie 11.4 Å apart. There, at one mean-value k-point, away from Γ, VASP relaxed eleven defect structures with PBEsol, and then, with r²SCAN, the best at each charge that the defect held. A relaxation stops, often at its first step in the second functional, once it is predicted to gain under 4 meV more in the first or 8 meV in the second, and that gain is counted. One that runs out of steps may have up to 50 meV left. The size correction (after Kumagai and Oba) uses a static permittivity of 19.4. Across a direct gap of only 0.44 eV that permittivity may be too large, and so the correction too small.", "Only its likeliest places were calculated, so a lower one may have been missed. Only the nearest neighbours are listed, so longer bonds may be left out.", "The remaining notes are on the crystal's structure and ground state.", "Dy is calculated as trivalent, with its 4f electrons held in the core, so their moment and levels are left out. Its PAW file is pslibrary's, regenerated with an added f projector that was set by agreement with VASP.", "The ground state's band edges weren't searched for again with spin–orbit coupling, so its gap with that may be too wide. The ground state's two gaps alone don't show whether spin–orbit coupling has inverted the bands.", "With spin–orbit coupling a gap in r²SCAN is usually too narrow, unless the bands are inverted, so it needn't be nearer the real one than the gap without.", "The ground state's values with spin–orbit coupling are our DFT code's without it, plus the changes that VASP finds in r²SCAN, since our DFT code can't add it with our PAW files that hold 4f electrons in the core."], "caution": "The crystal's structure or ground state is in some doubt; see the notes after the results.", "values": {"host_band_gap_eV": 0.77, "stable_charges": [1, -1], "transition_levels": [{"charges": "+1/-1", "above_valence_band_eV": 0.17, "below_conduction_band_eV": 0.6}]}, "structure": {"cell": {"a": 6.568}, "sites": [["Dy", "4a", 0, 0, 0], ["Pt", "4c", 0.25, 0.25, 0.25], ["Sb", "4b", 0.5, 0.5, 0.5]], "relaxed_in": "r²SCAN", "starting_structure": "a calculated one from the Materials Project"}, "ground_state": {"method": "r²SCAN", "program": "our DFT code", "energy_above_hull_meV_per_atom": 0, "magnetic_order_without_4f_moments": "none"}, "notes_on_the_results": {"notes": ["VASP then ran HSE06 on two of the defect's structures and on the perfect cell, with the atoms held. Those are the states that were stable in r²SCAN or might become so, and the hybrid hasn't tested any other charge. The valence-band top is the perfect cell's highest level, moved by HSE06's own step from its k-point to the true top, and the gap of 0.8 eV is HSE06's by our DFT code. These values leave out spin–orbit coupling, which narrows the ground state's gap by 0.24 eV. The 4f electrons of Dy are held in the core, so any band edge, level or trapping that they would bring is left out. The step from the perfect cell's highest filled level to the valence-band top is 0.64 eV, by two HSE06 runs in our DFT code on r²SCAN's structures: the perfect supercell at its one k-point, and the crystal's own cell on a k-mesh. Having only one k-point shifts that level, usually downwards through the exact exchange, and counting the step from it cancels that error.", "As the Fermi level rises through the gap, the defect's charge goes from +1 to −1. (+1/−1) lies 0.17 eV above the valence-band top and 0.60 eV below the conduction-band bottom. It takes more than one electron at once (negative U), and there the charge 0 lies 0.16 eV higher by a hydrogen-like estimate.", "Counting from the valence-band top, the study from r²SCAN's energies, in the same gap, has (+1/−1) at 0.22 eV.", "At a charge of +1, it has 1 Pt at 1.64 Å. At a charge of −1, it has 4 Dy at 2.64 to 2.70 Å and 4 Sb at 2.89 to 2.93 Å.", "The remaining notes are on the crystal's structure and ground state.", "Without spin–orbit coupling, a narrow gap in r²SCAN of a compound of Sb, Te, Hg or Tl can be too wide as well as too narrow."]}, "run_times": {"this_property": ["Our DFT code, r²SCAN single point (3 atoms, 5×5×5 k-mesh): 4 s on 4 vCPUs (AMD EPYC).", "Our DFT code, HSE06 single point (3 atoms, 6×6×6 k-mesh): 10 s on 16 vCPUs (AMD EPYC).", "Our DFT code, r²SCAN single point with band energies (3 atoms, 7×7×7 k-mesh, bands at 4 k-points): 5 s on 4 vCPUs (AMD EPYC).", "Our DFT code, r²SCAN DFPT Γ-point phonons, permittivity and Born charges with their ground state (3 atoms, 8×8×8 k-mesh, 10×10×10 non-uniform k-mesh for the field's response in a reduced basis): 2.3 min on 4 vCPUs (AMD EPYC).", "pydefect, finite-size charge corrections, 13 runs: 2 to 3 s each on 4 vCPUs (AMD EPYC), summing to 27 s.", "Our DFT code, HSE06 single point of the perfect supercell for the step to the valence-band top (48 atoms, 1 k-point): 40 s on 16 vCPUs (Intel Xeon).", "Our DFT code, HSE06 single point with band edges for the step to the valence-band top (3 atoms, 392 k-points): 28 s on 16 vCPUs (Intel Xeon).", "Its runs, timed or not, include those on the perfect crystal, and the semilocal search for the defect's structures."]}}